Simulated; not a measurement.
{"formula": "NaBeBO3", "space_group": "P-1", "property": "effective masses", "method": {"name": "r²SCAN without spin–orbit coupling or phonons, as the bare bands' conductivity masses, averaged over each edge's carriers at 300 K", "program": "The DFT code and BoltzTraP2 26.3.1", "known_error": "We have no test on bands as narrow as its holes', whose masses depend strongly on the functional, and whose real carriers often hop as small polarons, while in our tests the electrons' masses of 12 semiconductors were 8% off HSE06's."}, "notes": ["A carrier's mass is the harmonic mean over directions.", "The distance to the next band is the least at one k-point, among the states within 0.1 eV of the edge.", "Coordinates of k are in the reciprocal axes of the conventional cell.", "The remaining notes are on the crystal's structure and ground state.", "The gap in r²SCAN is typically 20 to 30% too narrow, by our tests."], "values": {"electron_mass_mₑ": 0.54, "electron_masses_by_direction_mₑ": {"at 10° from c": 0.46, "at 18° from a": 0.57, "at 11° from the normal to the ac plane": 0.62}, "electron_density_of_states_mass_mₑ": 0.54, "effective_density_of_conduction_states_at_300_K_per_cm3": 1e+19, "conduction_bottom_at": "Γ", "distance_to_the_next_conduction_band_eV": 2.21, "hole_mass_mₑ": 3.0, "hole_masses_by_direction_mₑ": {"at 11° from [110]": 1.7, "at 14° from [1−11]": 3.1, "at 16° from [011]": 11}, "hole_density_of_states_mass_mₑ": 3.7, "effective_density_of_valence_states_at_300_K_per_cm3": 1.8e+20, "valence_top_at": "zone-boundary point k = (0, 0, 0.5)", "distance_to_the_next_valence_band_eV": 0.12}, "structure": {"cell": {"a": 4.684, "b": 4.795, "c": 6.126, "alpha": 95.76, "beta": 99.69, "gamma": 118.33}, "sites": [["Na", "2i", 0.1912, 0.3957, 0.1334], ["Be", "2i", 0.009, 0.1762, 0.6474], ["B", "2i", 0.3957, 0.8435, 0.7257], ["O", "2i", 0.1529, 0.9164, 0.6295], ["O", "2i", 0.2719, 0.9259, 0.2093], ["O", "2i", 0.2928, 0.5368, 0.7587]], "relaxed_in": "r²SCAN", "starting_structure": "a calculated one from the Alexandria database"}, "ground_state": {"method": "r²SCAN", "program": "dft", "energy_above_hull_meV_per_atom": 31, "magnetic_order": "none"}, "run_times": {"this_property": ["r²SCAN single point with band energies, 5 runs (12 atoms, 90 k-points): from 6 s (bands at 244 k-points) to 10 s (bands at 298 k-points) on 16 vCPUs (Intel Xeon), summing to 37 s.", "BoltzTraP2, band interpolation and Boltzmann transport (12 atoms, 3 bands, 763 irreducible k-points): 15 s on 4 vCPUs (Intel Xeon).", "Together these used 11 vCPU-minutes."]}}